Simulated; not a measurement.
{"formula": "CaYbPBr", "space_group": "R3m", "property": "plasma frequency and Fermi velocity", "method": {"name": "r²SCAN+rVV10", "program": "The DFT code and BoltzTraP2 26.3.1", "known_error": "In our tests on 28 metals, its plasma frequencies missed the measured ones by 13% in the median and were mostly too high, most of all in the magnets Fe and FeSn, at 1.7 and 2.6 times the measured."}, "notes": ["BoltzTraP2 interpolated the bands from 512 irreducible k-points. The sums over the Fermi surface are at 300 K, without spin–orbit coupling. The plasma frequency is Drude's, unscreened. All electrons are taken to have one mean free path λ, which isn't calculated. Correlations that make electrons heavier are left out.", "r²SCAN+rVV10 puts ytterbium's filled 4f states too high, so the real crystal may be a semiconductor, with no Fermi surface.", "The remaining notes are on the crystal's structure and ground state.", "r²SCAN binds trivalent Yb too weakly, by about 0.6 eV for each Yb atom beyond its usual error, and divalent YbCl₂ by 0.4, in our tests against measurement."], "caution": "The crystal's structure or ground state is in some doubt; see the notes after the results.", "values": {"plasma_frequency_eV": 0.88, "rms_fermi_velocity_1e5_m_per_s": 1.54, "resistivity_times_mean_free_path_1e-16_ohm_m2": 176, "lowest_plasma_frequency_eV": 0.79, "highest_plasma_frequency_eV": 0.92, "resistivity_times_mean_free_path_along_best_axis_1e-16_ohm_m2": 157, "resistivity_times_mean_free_path_along_worst_axis_1e-16_ohm_m2": 234}, "structure": {"cell": {"a": 4.147, "c": 20.626}, "sites": [["Ca", "3a", 0, 0, 0], ["Yb", "3a", 0, 0, 0.4728], ["P", "3a", 0, 0, 0.7385], ["Br", "3a", 0, 0, 0.2354]], "relaxed_in": "r²SCAN+rVV10", "starting_structure": "a calculated one from the Open Quantum Materials Database"}, "ground_state": {"method": "r²SCAN+rVV10", "program": "dft", "energy_above_hull_meV_per_atom": 16, "magnetic_order": "none"}, "notes_on_the_results": {"notes": ["The plasma frequency is 0.92 eV in the ab plane and 0.79 along c, with a root mean square of 0.88. On their own k-mesh, these sums have 0.32 states per eV and atom at the Fermi level.", "The resistivity times λ is 157 × 10⁻¹⁶ Ω m² in the ab plane and 234 along c, with a harmonic mean of 176.", "The remaining notes are on the crystal's structure and ground state.", "r²SCAN puts ytterbium's filled 4f states too high, which often closes a gap. In that functional the crystal's electrons nearly fill whole bands, so the real one may well be a semiconductor."]}, "run_times": {"this_property": ["r²SCAN+rVV10 single point with band energies, 4 runs (4 atoms, 500 k-points): from 14 s (bands at 98 k-points) to 25 s (bands at 320 k-points) on 4 vCPUs (Intel Xeon), summing to 76 s.", "r²SCAN+rVV10 single point with band energies (4 atoms, 500 k-points, bands at 512 k-points): 7 s on 16 vCPUs (AMD EPYC).", "BoltzTraP2, band interpolation and Boltzmann transport, 3 runs (4 atoms, 8 bands): from 9 s (98 irreducible k-points) to 9 s (512 irreducible k-points) on 4 vCPUs (Intel Xeon), summing to 27 s.", "Together these used 8.7 vCPU-minutes."]}}